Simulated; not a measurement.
{"formula": "Ca2NpN3", "space_group": "C2/m", "property": "Mössbauer parameters", "of": {"nucleus": "237Np"}, "method": {"name": "r²SCAN", "program": "dft", "known_error": "In our tests its isomer shifts missed 6 measured ones by 6 mm/s on average, of a range of 92."}, "notes": ["The parameters are for atoms at rest. They are calculated with harder PAW data than usual. Velocities are for the γ ray of 59.54 keV. The coupling is eQVzz, for the ground level's tabulated quadrupole moment Q of +3886 mb (Stone, IAEA, INDC(NDS)-0833, 2021).", "The isomer shift is against NpAl₂, from the density at the nucleus by a straight line that is fitted to the measured shifts of 6 sites. So few sites, of which only one is in a metal, make the known error itself unsure. The one of Np(VI) was missed by 16 mm/s when it was left out of the fit. We haven't compared this nucleus's calculated couplings with measured ones.", "Spin–orbit coupling is left out, which can move the gradients at and beside Np. In our tests it moved some heavy elements' by next to nothing, and Bi's in Bi₂Se₃ by over half.", "The gradients are those of the magnetic state, whose order, uneven filling of the orbitals or slight distortion can give a site a gradient or an asymmetry that the structure's symmetry forbids.", "The remaining notes are on the crystal's structure and ground state.", "A partly filled 5f shell has several states in r²SCAN, and a calculation can end in one that is up to 0.1 eV per atom above the lowest, with another gap and another ranking of the magnetic orders. In our tests, r²SCAN's volumes for metals with moments on uranium, plutonium or americium ran from 6% too small to 15% too large.", "The ground state's moments on neptunium are the spins alone, without the orbital moments that spin–orbit coupling brings. The real moments on neptunium, and their order, may be quite different, and in many such metals they vanish.", "DFT can miss strong correlation in the 5f bands of neptunium, so the real states at the Fermi level may be quite different.", "r²SCAN can give a metal moments that are too large, or that the real one lacks, and can choose the wrong order."], "caution": "The crystal's structure or ground state is in some doubt; see the notes after the results.", "values": {"sites": {"Np": {"isomer_shift_mm_per_s": -31, "quadrupole_coupling_mm_per_s": null}}}, "structure": {"cell": {"a": 6.027, "b": 10.442, "c": 5.998, "beta": 109.67}, "sites": [["Ca", "2a", 0, 0, 0], ["Ca", "2d", 0, 0.5, 0.5], ["Ca", "4g", 0, 0.3359, 0], ["Np", "4h", 0, 0.1669, 0.5], ["N", "4i", 0.213, 0, 0.7215], ["N", "8j", 0.2454, 0.1812, 0.284]], "relaxed_in": "r²SCAN", "starting_structure": "a guess, made by putting other elements into another crystal's structure, and relaxing or resizing it with learned potentials"}, "ground_state": {"method": "r²SCAN", "program": "dft", "energy_above_hull_meV_per_atom": 0, "magnetic_order": "ferromagnetic", "kind_of_order_is_decided_in_this_method": false}, "notes_on_the_results": {"notes": ["At Np the calculation gives a quadrupole coupling eQVzz of +41.72 mm/s, from Vzz = +21.3 at 56° to its shortest bond (to N) and η = 0.09, with Vzz in 10²¹ V/m².", "No quadrupole coupling is given as a value, since the f shell may be partly filled, and this calculation can't be relied on for which of its orbitals are filled.", "No hyperfine field is given, since at Np it usually comes mostly from the 5f electrons' orbital moment, which needs spin–orbit coupling.", "The remaining notes are on the crystal's structure and ground state.", "The magnetic order is undecided, since the lowest states are too close to rank with confidence.", "The ground state's bands, in r²SCAN, touch or overlap only slightly, and that functional can close a real gap.", "Spin–orbit coupling takes the ground state's density of states at the Fermi level from 0.11 to 0.14 per eV per atom."]}, "run_times": {"this_property": ["r²SCAN single point with electric field gradients, 2 runs (12 atoms, spin-polarised, 800 eV cutoff): 2.9 min (525 k-points) and 6.2 min (972 k-points) on 16 vCPUs (Intel Xeon)."]}}